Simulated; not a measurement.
{"formula": "Ca2Co2B2P4O16(OH)2·4H2O", "space_group": "P-1", "property": "refractive index and optical absorption", "method": {"name": "r²SCAN+U by independent particles, moved to HSE06's gap, without excitons, local fields, phonons or spin–orbit coupling", "program": "dft", "known_error": "We have no test on magnets, and in our tests on 54 other crystals with direct gaps over 1.2 eV, it missed the refractive index measured below the gap by 3% on average."}, "notes": ["In a magnet one shift for all transitions is crude, and those within an ion's own shell, which colour many such crystals, are missing.", "The onsets share the error of HSE06's gap. In our tests on 44 magnetic insulators of 3d metals, HSE06 missed the measured gap, mostly an edge of absorption, by 0.7 eV on average, and was usually too wide.", "Coordinates of k are in the reciprocal axes of the conventional cell.", "The remaining notes are on the crystal's structure and ground state.", "In our tests on oxides, the gap in r²SCAN with a U missed measured ones by 0.5 eV on average, and was about as often too wide as too narrow.", "r²SCAN+U can choose the wrong magnetic order, or give one to a crystal that really has none."], "caution": "Some of these results are doubtful; see the notes after them.", "structure": {"cell": {"a": 6.571, "b": 7.849, "c": 8.831, "alpha": 69.39, "beta": 83.89, "gamma": 74.23}, "sites": [["Ca", "2i", 0.0821, 0.0514, 0.1582], ["Co", "2i", 0.3244, 0.1759, 0.4036], ["H", "2i", 0.0781, 0.2752, 0.62], ["H", "2i", 0.0881, 0.5707, 0.1196], ["H", "2i", 0.161, 0.3647, 0.8876], ["H", "2i", 0.2677, 0.5541, 0.3207], ["H", "2i", 0.2744, 0.36, 0.6187], ["B", "2i", 0.461, 0.5184, 0.7909], ["P", "2i", 0.2055, 0.7638, 0.5484], ["P", "2i", 0.4388, 0.7885, 0.9349], ["O", "2i", 0.0026, 0.1852, 0.3626], ["O", "2i", 0.032, 0.3272, 0.9299], ["O", "2i", 0.1665, 0.76, 0.382], ["O", "2i", 0.2415, 0.9329, 0.9533], ["O", "2i", 0.2297, 0.2624, 0.5965], ["O", "2i", 0.327, 0.463, 0.2646], ["O", "2i", 0.327, 0.5564, 0.6517], ["O", "2i", 0.3517, 0.8908, 0.5383], ["O", "2i", 0.3635, 0.6496, 0.877], ["O", "2i", 0.3928, 0.1336, 0.1795], ["O", "2i", 0.4573, 0.3259, 0.895]], "relaxed_in": "r²SCAN+U (U = 2.3 eV on Co)", "starting_structure": "a calculated one from the Materials Project"}, "values": {"refractive_index_at_long_wavelengths": 1.6, "electronic_permittivity": 2.56, "refractive_index_at_589_nm": 1.61, "refractive_index_at_589_nm_by_polarisation": {"at 55° from b": 1.6, "at 35° from c": 1.61, "at 13° from a": 1.63}, "birefringence_at_long_wavelengths": 0.032, "birefringence_at_589_nm": 0.033, "abbe_number": 76, "onset_of_direct_absorption_at_1_per_μm_eV": 6.09, "onset_above_band_gap_eV": 1.07, "onset_of_direct_absorption_at_10_per_μm_eV": 8.0, "direct_absorption_at_589_nm_per_μm": 0, "efficiency_of_an_ideal_solar_cell_0.5_μm_thick_by_direct_absorption_percent": 0.0}, "ground_state": {"method": "r²SCAN+U", "program": "dft", "energy_above_hull_meV_per_atom": 0, "magnetic_order": "ferromagnetic", "kind_of_order_is_decided_in_this_method": false}, "notes_on_the_results": {"notes": ["Every transition is moved up by 1.14 eV, which makes the least direct gap 5.02 eV, as in HSE06. That is also its band gap.", "The transition across r²SCAN+U's least direct gap, at the zone-boundary point k = (0.5, 0, 0), is forbidden or nearly so: its Kane energy 2|p|²/m is under 0.01 eV. No transition at that point up to 3.0 eV higher has a mean Kane energy of 1 eV.", "Direct absorption that is under 1 per μm, but can still matter in a thick piece, begins at the least direct gap of 5.02 eV.", "Some polarisation reaches 1 per μm at 5.02 eV, but from 5.10 to 6.06 eV none does, and only at 6.16 eV do they all. The first polarisation lies at 40° from b and the last at 16° from b, 48° apart. In between, the strongest absorption falls back to 0.00 per μm, at 5.61 eV.", "Up to 12 eV, the mean ε₂, smoothed, has a peak of 0.25 at 6.3 eV.", "A weaker band lies below the main absorption, and the onset at 1 per μm may be either's.", "The remaining notes are on the crystal's structure and ground state.", "The magnetic order is undecided, since the lowest states are too close to rank with confidence."]}, "run_times": {"this_property": ["HSE06 single point with band energies (42 atoms, 18 k-points, bands at 6 k-points, spin-polarised): 3.1 min on 16 vCPUs (AMD EPYC).", "r²SCAN+U single point with independent-particle optics, 2 runs (42 atoms, 120 k-points, spin-polarised): 5.5 min (1 k-point for the optics, 84 empty bands) and 54 min (121 empty bands) on 16 vCPUs (AMD EPYC).", "Together these used 17 vCPU-hours."]}}